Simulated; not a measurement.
{"film": "amorphous In–Ga–Zn oxide (In:Ga:Zn = 1:1:2)", "defect": "one F in place of an O", "series": "F atoms in place of O in amorphous In–Ga–Zn oxide (In:Ga:Zn = 1:1:2), from site to site", "method": "Plane-wave PAW DFT in our DFT code, at the one k-point (¼, ¼, ¼) and at the film's own fixed lattice. r²SCAN found the structures, with the middle of a smooth cutoff at 330 eV in the searches and then at 540 eV. HSE06, DD-PBE0 and HISS are single points at those structures, at 510 eV. DD-PBE0 has 1/ε∞ = 0.28 of exact exchange, by the film's calculated ε∞, and HISS is a double range-separated hybrid. An even number of electrons was relaxed without spin, and then tested for a lower magnetic state in r²SCAN, but not in the hybrids. \"HSE06, relaxed\" is no single point, but has each structure converged again in HSE06. At each charge DFT relaxed starting structures about the site. Where a first round of those gave a form of the wanted sort, with an even number of electrons, a learned potential proposed more. The lowest form of that sort was taken, which needn't be the lowest in the cell. Where hops were searched, it then settled, step by step, into any lower minimum that it reaches with its charge kept, either over less than 0.2 eV or, if that minimum is no hop away, by a way no higher than its lowest hop. The film wasn't annealed about it. At +1 it's the ion F⁻ at the chosen O's site, or within 2.5 Å of it. At −1, r²SCAN searched for a form that traps two further electrons on metals, of which one lies within 4.2 Å of that site or of the ion. Where there is none, or the level (+1/−1) lies over the conduction edge, it's a shallow donor as far as this search shows, and any such trap is at most metastable. Its starts had the ion at or beside its site, so that form and level are for an ion that has had no time to diffuse away. Parting into a neutral vacancy and a distant ion is often lower, and is estimated apart, where both were calculated. That adds the vacancy's formation energy to that of the added ion that is its cell's lowest in r²SCAN, with no interaction or barrier. Charge 0 wasn't searched, since all three traps of one electron that we tested gave it to the band in a larger cell. A formation energy has the Fermi level at the same method's conduction edge, counts F from ½F₂ and O from ½O₂ at rest, and has Kumagai and Oba's correction for a charge's images. A level (q/q′) is the Fermi level at which those charges' lowest forms tie. Unless they say otherwise, levels are counted from the same method's conduction edge in the perfect cell, with its atoms at rest, so a positive one is in the band. The valence edge is that cell's highest filled level, and a level under it means that the holes would rather be in the band. Two charges' forms may lie at different places, and what is calculated from both then includes the energy of that move. The edges are from a 2×2×2 mesh through Γ. Electrons that spread over more than a quarter of the atoms are the band's, and give no value. Atoms' charges and spins, lengths and harmonic wavenumbers are r²SCAN's, the last with all but the defect's own atoms held. A free energy adds the ideal gases, those atoms' modes and an O₂'s spin states, less the chosen O's three modes for each O of the film that those atoms include or replace, and no other change in the film's vibrations or edges. To see whether the glass itself had relaxed, each of r²SCAN's forms was undone and relaxed, which can miss a gain. A form one hop away wasn't, and may include one. It's the end of a hop that was recorded, and others may end lower. In, Ga and Zn count as bonded to O, F or N within 2.65, 2.35 and 2.5 Å, and to Cl within 0.35 more. Two anions are bonded within 2.1 Å, or 2.3 with Cl. A metal's count of O leaves out an added O₂. Its bond to O is broken or made if it passes that length by 0.15 Å on both sides. Coordinates are in Å from the middle of the defect's anions, or from the O that has most of a lone hole, as are a form's distances to the chosen site and to other forms. The film's change leaves out any atom that is added or taken out, with its bonds.", "film's_making": "The film is modelled by 8 cubic, periodic and stoichiometric cells of 162 atoms, with no surface and no hydrogen of their own. A learned potential cooled each from a melt, at 30 K/ps from 1,900 to 700 K, at no pressure. Most compositions were cooled more slowly, but those like this one then tend to crystallise. r²SCAN relaxed the cells to zero pressure, though a cube keeps a shear stress of about 1 GPa, and aged them: it put a vacancy (neutral, and +2) or a proton at each O, or a hydride beside each metal atom, relaxed, undid that and relaxed again, and kept any form that was over 0.04 eV lower with no O–O or metal–metal bond. A wider search can still find lower ones. A sputtered or ALD film isn't made so, and its structure may differ.", "known_errors": "At 30 sites of ten such defects in three compositions, r²SCAN's search was repeated with up to twice the starts and other random shakes. Of their 55 forms, 51 kept their energy within 0.05 eV. The other four differed by 0.3 to 0.5 eV (20 to 35% of r²SCAN's mean gap), two each way, so a search can miss a lower form. The two that fell were among the five traps beside F or Cl, so the level (+1/−1) may well be too high, there by 0.15 eV. In cells four times as large, relaxed again in r²SCAN at the lower cutoff and with no new search, 55 formation energies moved by 0.13 eV, and 39 levels by 0.12 (root mean squares; both about 9% of that gap). Those of charged added O, of two holes and of two trapped electrons moved by up to 0.5. At the same structures, 16 r²SCAN levels differed in VASP by 0.04 eV, and 47 formation energies by 0.08 (root mean squares; 3 and 6% of that gap). From each method's conduction edge, 27 two-electron levels of added O, and of N, F or Cl in an O's place, lay on average 0.60 eV higher in r²SCAN than in the RPA with G₀W₀'s edge, and 0.42 higher in HSE06 (20 and 14% of G₀W₀'s gap). DD-PBE0's and HISS's differed from the RPA's by 2 and 4% of it (root mean squares).", "lab_check": "No energy or level of this defect in an amorphous film was compared with a measurement, so those and their trends with composition are unchecked. In crystals, the enthalpies of making ZnF₂ and GaF₃ from their metals' oxides and F₂, with O₂ given off, were compared with measured ones, at 298 K and with r²SCAN's harmonic modes. HSE06's were 2.5% off (0.05 eV for each F; a root mean square), within our bar of 0.2 eV, r²SCAN's and DD-PBE0's 3%, and HISS's 6%. In crystalline In₂O₃ and ZnO, r²SCAN's search found no form that traps further electrons. That agrees with measured films of In₂O₃ and (Mg,Zn)O, in which F is a shallow donor, though most of their F gives no carrier. HSE06's gap of amorphous InGaZnO₄ is 21% under measured ones, and DD-PBE0's and HISS's are 8 to 9% over.", "cell": {"atoms": "In18 Ga18 Zn36 O90", "side_Å": 12.81, "film's_density_g/cm³": 5.67}, "site": "cell 1, site 73 (In2Zn2), an O that was chosen at random, apart from its cell's others", "that_O_in_the_perfect_film": {"its_metals_(and_how_many_O_each_has)": "In at 2.04 Å (5 O), Zn at 2.07 Å (4 O), Zn at 2.10 Å (4 O), In at 2.17 Å (5 O)", "Bader_charge_e": -1.29, "electron's_potential_energy_over_the_mean_at_O_eV": -0.17, "atoms_within_3.5_Å_of_it_xyz": "O 0.00 0.00 0.00; In -1.14 -0.80 -1.50; Zn -0.41 -1.07 1.73; Zn 2.02 -0.26 0.54; In -0.22 2.03 0.72; O -0.76 0.74 2.49; O 1.31 -1.92 1.46; O -0.06 2.67 -1.36; O 2.42 1.57 1.16; O 0.09 -2.64 -1.91; O -0.26 -0.09 -3.26; O -2.26 -1.55 1.96; O 3.24 -0.29 -0.91; O -2.59 0.79 -2.11; Zn 0.29 1.81 -2.98"}, "cell's_gap_eV": {"r²SCAN": 1.35, "HSE06": 2.51, "DD-PBE0": 3.5, "HISS": 3.42, "HSE06, relaxed": 2.56}, "calculated_static_permittivity_in_the_correction": 11.5, "charges": [{"charge": "+1", "starting_structures": "26", "it_is": "a fluoride ion", "its_anions": [{"atom": "F", "its_metals_(and_how_many_O_each_has)": "Zn at 2.25 Å (3 O), Zn at 2.27 Å (3 O), In at 2.29 Å (5 O), In at 2.33 Å (5 O)", "Bader_charge_e": -0.81}], "from_the_chosen_site_Å": 0.58, "film's_change": {"furthest_move": "O by 1.29 Å", "move_over_0.5_Å": "7 O, 3 Zn, 1 Ga and 1 In", "bonds_broken": "1 In–O, 1 Ga–O and 4 Zn–O", "bonds_made": "3 In–O, 1 Ga–O and 5 Zn–O"}, "atoms_within_3.5_Å_xyz": "F 0.00 0.00 0.00; Zn 2.01 -0.65 0.78; Zn -0.45 -1.23 1.85; In -1.60 -1.22 -1.10; In -0.63 2.06 0.89; O -1.01 0.53 2.42; O -0.73 2.30 -1.29; O -2.20 -1.46 1.02; O 1.13 -2.21 1.61; O -0.17 -2.69 -1.47; O 2.89 -0.63 -0.87; Zn -0.23 1.33 -2.82; O 2.46 0.95 1.69; O -0.82 -0.53 -3.00", "its_own_atoms'_wavenumbers_cm⁻¹": [266, 256, 240], "formation_energy_eV": {"r²SCAN": -1.39, "HSE06": -1.23, "DD-PBE0": -0.85, "HISS": -0.91, "HSE06, relaxed": -1.18}, "of_which_the_images'_correction_in_r²SCAN_eV": 0.09, "to_add_for_a_free_energy_eV": {"against": "1 bar of F₂ and 0.2 bar of O₂"}}, {"charge": "−1", "starting_structures": "43, of which 21 shared their charge with a band, or had no bond to hold it", "it_is": "a fluoride ion, with two electrons trapped near it", "its_anions": [{"atom": "F", "its_metals_(and_how_many_O_each_has)": "Zn at 2.05 Å (3 O), In at 2.13 Å (5 O)", "Bader_charge_e": -0.8}], "trapped_electrons": {"of_the_highest_filled_level": "In with 4 O has 25% (and gains 0.79 e), Zn with 3 O has 15% (and gains 0.29 e)", "closest_of_those_metals": "In–Zn at 2.58 Å, against 3.32 in the perfect film"}, "from_the_chosen_site_Å": 1.55, "film's_change": {"furthest_move": "O by 1.00 Å", "move_over_0.5_Å": "9 O, 2 In, 1 Ga and 3 Zn", "bonds_broken": "1 In–O and 2 Zn–O", "bonds_made": "2 In–O, 1 Ga–O and 4 Zn–O"}, "atoms_within_3.5_Å_xyz": "F 0.00 0.00 0.00; Zn 1.27 -1.25 1.01; In -1.25 1.48 0.89; O -1.54 1.71 -1.28; O 1.87 0.36 1.89; Zn -0.89 0.56 -2.62; O 2.38 -1.49 -0.51; O -1.71 -0.19 2.30; Zn 1.95 1.98 0.76; Zn -1.44 -2.05 1.52; In -2.12 -2.04 -0.97; O 0.24 3.12 0.58; O 0.34 -2.88 1.71; O 2.70 1.85 -0.99; O -1.36 -1.37 -2.84", "its_own_atoms'_wavenumbers_cm⁻¹": [394, 251, 148], "trapped_electrons'_Kohn–Sham_level_from_the_conduction_edge_eV": {"r²SCAN": -0.46, "HSE06": -1.13, "DD-PBE0": -2.02, "HISS": -1.67, "HSE06, relaxed": -1.2}, "formation_energy_eV": {"r²SCAN": -0.23, "HSE06": -0.56, "DD-PBE0": -0.98, "HISS": -0.78, "HSE06, relaxed": -0.58}, "of_which_the_images'_correction_in_r²SCAN_eV": 0.06, "to_add_for_a_free_energy_eV": {"against": "1 bar of F₂ and 0.2 bar of O₂"}}], "between_the_charges'_forms_in_r²SCAN_Å": {"+1 and −1": 1.0}, "levels_from_the_conduction_edge_eV": {"(+1/−1)": {"r²SCAN": 0.58, "HSE06": 0.34, "DD-PBE0": -0.07, "HISS": 0.06, "HSE06, relaxed": 0.3}}, "stablest_of_these_charges_at_the_conduction_edge,_before_any_hop": {"r²SCAN": "+1", "HSE06": "+1", "DD-PBE0": "−1", "HISS": "+1", "HSE06, relaxed": "+1"}, "those_methods_agree_on_it": false, "formation_energy_of_this_site's_bare_vacancy,_before_any_settling_elsewhere,_by_charge_eV": {"+2": {"r²SCAN": 3.65, "HSE06": 4.01, "DD-PBE0": 4.94, "HISS": 5.29, "HSE06, relaxed": 4.07}, "0": {"r²SCAN": 2.88, "HSE06": 2.69, "DD-PBE0": 2.77, "HISS": 3.24, "HSE06, relaxed": 2.68}}, "energy_of_filling_it_from_½F₂,_with_electrons_at_the_conduction_edge_eV": {"from charge 0 to +1": {"r²SCAN": -4.27, "HSE06": -3.92, "DD-PBE0": -3.61, "HISS": -4.15, "HSE06, relaxed": -3.86}, "from charge +2 to +1": {"r²SCAN": -5.03, "HSE06": -5.25, "DD-PBE0": -5.79, "HISS": -6.2, "HSE06, relaxed": -5.25}}, "if_it_parts_into_that_vacancy_and_a_distant_ion": {"added_ions_compared_in_this_cell": 2, "formation_energy_of_the_lowest_at_−1_eV": {"r²SCAN": -3.47, "HSE06": -3.44, "DD-PBE0": -3.89, "HISS": -3.99, "HSE06, relaxed": -3.47}, "its_sum_with_the_neutral_vacancy's_eV": {"r²SCAN": -0.58, "HSE06": -0.75, "DD-PBE0": -1.12, "HISS": -0.75, "HSE06, relaxed": -0.79}, "that_sum_over_the_searched_form_at_−1_eV": {"r²SCAN": -0.35, "HSE06": -0.2, "DD-PBE0": -0.14, "HISS": 0.04, "HSE06, relaxed": -0.21}, "level_(+1/−1)_with_that_sum,_from_the_conduction_edge_eV": {"r²SCAN": 0.4, "HSE06": 0.24, "DD-PBE0": -0.14, "HISS": 0.08, "HSE06, relaxed": 0.19}}, "repeats": [{"method": "r²SCAN in VASP 6.6.1, with its usual PAW potentials (In_d, Ga_d, Zn, O and F), at 600 eV and at the same k-point and structures. Where a filled level lies within 0.5 eV of the conduction edge, the lower of a singlet and a triplet is taken. A charged cell's PBEsol start warns of BRMIX, as it begins from neutral atoms. The gases, the alignment, the gap and the edge are VASP's own, the last two from a run at Γ alone.", "cell's_gap_eV": 1.31, "formation_energy_by_charge_eV": {"+1": -1.32, "−1": -0.22}, "level_(+1/−1)_from_the_conduction_edge_eV": 0.55}], "notes": ["At charge +1, this is the form into which it settled while its hops were searched, 0.35 eV under the first search's lowest in r²SCAN. ", "At charge −1, in r²SCAN, the highest filled level lies within 0.55 eV of the conduction edge, so in a larger cell the band may take its electrons.", "In r²SCAN, HSE06, HISS and relaxed HSE06 it's a shallow donor here, unless the ion can leave its site behind, and this form at −1 is at most metastable."], "note_on_the_runs": "A run of rough relaxations has up to four, with the time of all and the steps of the longest.", "run_times": ["rough r²SCAN relaxations of a search, in our DFT code, 42 runs (162 atoms): 71 to 3,333 s each on 4 vCPUs (AMD EPYC, AMD EPYC 9755, Intel Xeon).", "relaxations with a learned potential, and not DFT (162 atoms): 6 s on one shared H100.", "r²SCAN relaxation and single point, in our DFT code, 6 runs (162 atoms): 205 to 596 s each on 8 vCPUs (AMD EPYC, AMD EPYC 9755, Intel Xeon).", "single points in HSE06, DD-PBE0, HISS, with the search for lower states, in our DFT code, 3 runs (162 atoms): 38 to 55 s each on one H100.", "HSE06 relaxation and single point, in our DFT code, 3 runs (162 atoms): 22 to 28 s each on one H100.", "r²SCAN force constants by finite differences, in our DFT code, 4 runs (162 atoms): 216 to 418 s each on 8 vCPUs (AMD EPYC, AMD EPYC 9755, Intel Xeon).", "the molecule F₂ in each method, with its modes, in our DFT code (2 atoms): 385 s on 8 vCPUs (Intel Xeon).", "the molecule O₂ in each method, in our DFT code (2 atoms): 54 s on one H200.", "rough r²SCAN relaxations of a search, in our DFT code (162 atoms): 8 s on one H200.", "r²SCAN relaxation and single point, in our DFT code (162 atoms): 14 s on one H200.", "single points in HSE06, DD-PBE0, HISS, with the search for lower states, in our DFT code (162 atoms): 40 s on one H200.", "HSE06 relaxation and single point, in our DFT code (162 atoms): 21 s on one H200.", "single points in r²SCAN, HSE06, DD-PBE0, HISS, with the search for lower states, in our DFT code (162 atoms): 114 s on one H200.", "single points in HSE06, with the search for lower states, in our DFT code (162 atoms): 39 s on one H200."]}